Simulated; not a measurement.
{"series": "The resistance of the Σ41 (910)[001] symmetric tilt boundary in cubic conductors", "what_changes": "the conductor, and with it any crystal structure and the boundary's lowest form, such as which element lies on its plane", "about": "These values are gathered from the members' own records, and the series may have further members that aren't given here. A pair of members is compared in the methods that have both. The methods disagree on it if two put it in opposite orders, each by more than any stated margin, and it's otherwise too close to tell if one is within that margin. Signs are counted likewise. A percentage is null where the mean size is within the margin. Agreement between methods doesn't show that they're right.", "quantities": [{"quantity": "the specific resistance at 300 K, in fΩ m²", "methods_and_checks": [{"for": ["Cu (fcc)", "Al (fcc)", "Mo (bcc)", "Nb (bcc)", "Rh (fcc)"], "about": "Landauer transmission from plane-wave DFT, in r²SCAN, PBEsol and LAK (the meta-GGA of Lebeda, Aschebrock and Kümmel), across one flat, ordered boundary that r²SCAN relaxed from potentials' proposals. The resistance leaves out the perfect crystals' ballistic one. This method missed its lab check. As a share of what measured polycrystals show for each boundary crossed, which is itself uncertain by up to twofold, the median resistance of clean coincidence boundaries was about 90% in Al, 20% in Cu and 20% in Ni. Against less certain measurements it was about 50% in Au and 80% in Mo. Aluminium's coherent twin resisted 9 times as much as in its one measurement, in each of two programs. Earlier studies by this method missed too, as real boundaries in bulk metals resisted more than the calculated ones."}, {"for": ["Ir (fcc)", "Ta (bcc)", "W (bcc)"], "about": "Landauer transmission from plane-wave DFT, in r²SCAN, PBEsol, LAK (the meta-GGA of Lebeda, Aschebrock and Kümmel) and PBEsol+SOC (with spin–orbit coupling), across one flat, ordered boundary that r²SCAN relaxed from potentials' proposals. The resistance leaves out the perfect crystals' ballistic one. This method missed its lab check. As a share of what measured polycrystals show for each boundary crossed, which is itself uncertain by up to twofold, the median resistance of clean coincidence boundaries was about 90% in Al, 20% in Cu and 20% in Ni. Against less certain measurements it was about 50% in Au and 80% in Mo. Aluminium's coherent twin resisted 9 times as much as in its one measurement, in each of two programs. Earlier studies by this method missed too, as real boundaries in bulk metals resisted more than the calculated ones."}, {"for": ["V (bcc)"], "about": "The resistance leaves out the perfect crystals' ballistic one. This method missed its lab check. As a share of what measured polycrystals show for each boundary crossed, which is itself uncertain by up to twofold, the median resistance of clean coincidence boundaries was about 90% in Al, 20% in Cu and 20% in Ni. Against less certain measurements it was about 50% in Au and 80% in Mo. Aluminium's coherent twin resisted 9 times as much as in its one measurement, in each of two programs. Earlier studies by this method missed too, as real boundaries in bulk metals resisted more than the calculated ones."}], "members": [{"member": "Cu (fcc)", "r²SCAN": 0.072, "PBEsol": 0.0709, "LAK": 0.0744}, {"member": "Al (fcc)", "r²SCAN": 0.197, "PBEsol": 0.186, "LAK": 0.197}, {"member": "Ir (fcc)", "note": "In the transmission's longer slab r²SCAN leaves a force of 0.13 eV/Å on a relaxed atom.", "r²SCAN": 0.383, "PBEsol": 0.378, "LAK": 0.401, "PBEsol+SOC": 0.408}, {"member": "Mo (bcc)", "note": "The bicrystal in which it was searched was distorted even in its grains' middles, so thicker grains may have another form. In the transmission's longer slab r²SCAN leaves a force of 0.14 eV/Å on a relaxed atom.", "r²SCAN": 0.375, "PBEsol": 0.359, "LAK": 0.399}, {"member": "Nb (bcc)", "note": "The bicrystal in which it was searched was distorted even in its grains' middles, so thicker grains may have another form.", "r²SCAN": 0.385, "PBEsol": 0.37, "LAK": 0.401}, {"member": "Rh (fcc)", "r²SCAN": 0.201, "PBEsol": 0.206, "LAK": 0.196}, {"member": "Ta (bcc)", "note": "Few or none of the search's random starts led straight to this form, so a lower one may well exist.", "r²SCAN": 0.396, "PBEsol": 0.369, "LAK": 0.427, "PBEsol+SOC": 0.377}, {"member": "V (bcc)"}, {"member": "W (bcc)", "note": "In the transmission's longer slab r²SCAN leaves a force of 0.12 eV/Å on a relaxed atom.", "r²SCAN": 0.564, "PBEsol": 0.524, "LAK": 0.629, "PBEsol+SOC": 0.654}]}]}